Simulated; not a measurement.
{"formula": "Ta4Mo3Pt", "space_group": "Pmmm", "property": "optical response and colour of a metal", "method": {"name": "r²SCAN", "program": "dft", "known_error": "In our tests on 21 metals, its reflectance near 633 nm missed the measured one by 4 percentage points in the median, but by 19 to 28 in copper, TiN and AuAl₂, and in an earlier test by 38 in VN."}, "notes": ["The spectrum is that of independent particles, without local fields or spin–orbit coupling. The free electrons' damping isn't calculated, but taken as 0.1 eV. The transitions between bands are smeared by 0.1 eV, and their lifetimes, which would smooth peaks and dips, are left out.", "A reflectance is a flat surface's at normal incidence, and the colour is that of its mirror reflection in daylight. They and ε are means over polarisations. The film is free-standing and has that mean ε, and the sunlight is AM1.5G. The sphere is far smaller than the wavelength, and a value for a range is a mean over photon energy. The dip is the lowest clear local minimum from 390 to 750 nm, and its place is only rough.", "The lowest plasmon is taken as the first energy at which ε₁ rises through zero with an ε₂ under 2, or under 5 if that zero is sharp. The strongest peak of energy loss can lie far higher. Over 8 eV ε₁ often grazes zero, so the plasmon can be many eV wide, and another zero could have counted. Its energy hasn't been tested against measurement."], "structure": {"cell": {"a": 3.257, "b": 4.539, "c": 8.993}, "sites": [["Ta", "1a", 0, 0, 0], ["Ta", "1c", 0, 0, 0.5], ["Ta", "2r", 0, 0.5, 0.2443], ["Mo", "1f", 0.5, 0.5, 0], ["Mo", "2s", 0.5, 0, 0.2571], ["Pt", "1h", 0.5, 0.5, 0.5]], "relaxed_in": "r²SCAN", "starting_structure": "a calculated one from the Alexandria database"}, "values": {"unscreened_plasma_energy_of_free_electrons_eV": 4.71, "polarisation_of_plasmon_and_onset": "none, as they are those of the mean ε", "lowest_plasmon_eV": 14.99, "interband_onset_eV": null, "reflectance_percent": {"450 nm": 54, "550 nm": 64, "633 nm": 64, "650 nm": 64}, "permittivity_at_633_nm": {"ε1": -1.7, "ε2": 37}, "dip_in_reflectance": {"wavelength_nm": 390, "reflectance_percent": 50}, "interband_ε2": {"0.5 eV": 61, "0.75 eV": 45, "1 eV": 43, "1.25 eV": 44, "1.5 eV": 40, "2 eV": 36, "3 eV": 17, "5 eV": 16}, "plasmonic_quality_−ε1/ε2_at_633_nm": 0.05, "colour_CIELAB": {"L*": 83, "a*": -2, "b*": 7, "C*": 8}, "sunlight_absorbed_by_an_opaque_piece_percent": 37, "daylight_through_a_10_nm_film_percent": 13, "width_of_hyperbolic_range_eV": 0.0, "absorption_of_a_small_sphere_in_water_um2_per_um3": {"400 to 700 nm": 11, "700 to 1350 nm": 3.2}, "mean_interband_ε2_from_800_to_2500_nm": 45}, "ground_state": {"method": "r²SCAN", "program": "dft", "energy_above_hull_meV_per_atom": 20, "magnetic_order": "none"}, "notes_on_the_results": {"notes": ["The free electrons' plasma energy is 4.71 eV (4.7 along a, 4.8 along b and 4.7 along c). The mean ε₁ first rises through zero at 0.84 eV, but with an ε₂ of 47 that is too damped to count as a plasmon. The lowest zero that is sharp, or has little loss, is the plasmon at 14.99 eV.", "The mean ε₂ of the transitions between bands is already over 1 at 0.3 eV, the lowest energy that is looked at, so no onset is given. A clear window, in which it stays under 1 just above the plasmon, is looked for only where the plasmon lies under 5 eV.", "At 633 nm, depending on the polarisation, it reflects 66% along a, 63% along b and 64% along c, a contrast of 3 points.", "The absorption of a small sphere of it in water has no strong, clear peak between 0.5 and 5 eV, but rises to 34 μm² per μm³ by 5 eV. The sphere's plasmon needs ε₁ near −3.5 and a small ε₂.", "From 3.72 eV to 4.43 eV, ε₁ is negative for one polarisation and positive for another, and that is the widest of several such stretches. But to count as hyperbolic it has to be larger in size than ε₂ in both, and no such range is 0.05 eV wide. Within that stretch it comes nearest at 4.20 eV, where ε is −0.95 + 18i along a, 0.93 + 19i along b and −0.72 + 20i along c."]}, "run_times": {"this_property": ["r²SCAN single point with independent-particle optics (8 atoms, 440 k-points, 220-point k-mesh for the optics, 139 bands, k·p interpolation between the k-points): 1.8 min on 4 vCPUs (AMD EPYC)."]}}